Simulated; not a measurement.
{"formula": "CaFe4Sb12", "space_group": "Im-3", "property": "relaxed structure and ground state", "method": {"name": "HSEsol", "program": "dft", "in_general": "The crystal is relaxed with density functional theory in a plane-wave PAW code, using HSEsol, a hybrid of PBEsol with a quarter of exact exchange at short range, with spin. DFT starts from a learned potential's guess (PET-MAD or PET-OMat) where that lies near the starting structure, and from the starting structure too where the guess goes far. A few collinear magnetic orders are tried wherever a moment survives, and the relaxation keeps the starting symmetry unless such an order lowers it. All this is at 0 K, for perfectly ordered crystals, without zero-point energy, spin–orbit coupling, a Hubbard U or long-range dispersion forces. Here r²SCAN relaxes each crystal first and searches its magnetic orders. HSEsol then relaxes it again on a coarser k-mesh, and its energy is corrected to the usual mesh by the change that r²SCAN shows between the two. In HSE06, where we tested it, that leaves an error of about 2 meV per atom in an insulator, and up to 20 in a metal. Where both functionals give a crystal no moments and a gap of over 0.15 eV, and r²SCAN shows that the coarser mesh displaces its structure, that is corrected in the same way.", "caveats": ["In a magnetic alloy or element, HSEsol has several states of the d orbitals, and one of lower symmetry may lie below this one. In our tests in HSE06 one did in four of eight such metals, by 0.04 to 0.21 eV per atom. Opposed spins can themselves lower the symmetry and reach such a state, so the difference between the two orders may be off by as much.", "HSEsol keeps HSE06's screening length, which HSE06's authors chose partly by its agreement with 13 solids' measured band gaps."]}, "notes": ["In a magnetic alloy or element, HSEsol has several states of the d orbitals, and one of lower symmetry may lie below this one. In our tests in HSE06 one did in four of eight such metals, by 0.04 to 0.21 eV per atom. Opposed spins can themselves lower the symmetry and reach such a state, so the difference between the two orders may be off by as much.", "HSEsol began from r²SCAN's result, and ran on a coarser k-mesh. Its energy is corrected to the usual mesh by the change that r²SCAN shows between the two, which in a metal leaves it uncertain by 5 to 20 meV per atom."], "caution": "Some of these results are doubtful; see the notes after them.", "structure": {"cell": {"a": 9.13}, "sites": [["Ca", "2a", 0, 0, 0], ["Fe", "8c", 0.25, 0.25, 0.25], ["Sb", "24g", 0, 0.1579, 0.3384]], "relaxed_in": "HSEsol", "starting_structure": "a calculated one from the Materials Project", "before_relaxation": {"space_group": "Im-3", "cell": {"a": 9.159}, "sites": [["Ca", "2a", 0, 0, 0], ["Fe", "8c", 0.25, 0.25, 0.25], ["Sb", "24g", 0, 0.1606, 0.3349]]}}, "values": {"volume_Å3_per_atom": 22.38, "density_g_per_cm3": 7.53, "formation_energy_eV_per_atom": -0.069, "band_gap_eV": 0.0, "magnetic_order": "antiferromagnetic", "net_spin_moment_μB_per_formula_unit": 0.0, "largest_atomic_spin_moment_μB": 1.91}, "notes_on_the_results": {"notes": ["Relaxed CaFe₄Sb₁₂: space group Im-3, 17 atoms in the primitive cell, 22.38 Å³ per atom, 7.53 g/cm³", "Neighbours: Ca has 12 Sb at 3.41 Å [distorted icosahedron]. Fe has 6 Sb at 2.56 Å [octahedron, angles 85 to 95°]. Sb has 2 Fe at 2.56 Å (126° apart), 2 Sb at 2.88 and 2.95 Å and 1 Ca at 3.41 Å. The shortest Ca–Fe distance is 3.95 Å.", "Formation energy: −0.069 eV per atom, from fcc Ca (space group Fm-3m), ferromagnetic bcc Fe (space group Im-3m) and rhombohedral Sb (space group R-3m).", "Magnetism: antiferromagnetic, with no net moment. Spins are opposed in all of the Fe–Fe pairs at 4.56 Å and in none at 6.46 Å. The spins form alternating (111) layers, 2.6 Å apart. The moments within atomic spheres, whose radii are about 0.4 of each atom's shortest bond and so grow with it, are Fe ±1.91 μB. r²SCAN searched the magnetic orders from ten collinear starts, and its best with opposed spins was then relaxed in HSEsol, as were parallel spins. In HSEsol it lies 110 meV per Fe below them, give or take 85 on these k-meshes. In r²SCAN itself, the best order with opposed spins lies 46 meV per Fe below parallel spins.", "r²SCAN had relaxed the crystal to 22.90 Å³ per atom.", "Band gap (HSEsol): none, so it is a metal. The run keeps the crystal's symmetry, so it would miss a gap that needs orbitals or charges to order."]}, "run_times": {"this_calculation": ["r²SCAN single point, 8 runs: from 9 s (17 atoms, 16 k-points, spin-polarised) to 24 s (17 atoms, 108 k-points, spin-polarised, light settings) on 4 vCPUs (AMD EPYC), summing to 2.1 min.", "r²SCAN single point, 15 runs (spin-polarised): from 10 s (17 atoms, 5×5×5 k-mesh, light settings) to 30 s (34 atoms, 128 k-points) on 16 vCPUs (AMD EPYC), summing to 4.7 min.", "r²SCAN relaxation, 5 runs (spin-polarised): from 14 s (17 atoms, 5×5×5 k-mesh, 5 steps) to 40 s (34 atoms, 54 k-points, 6 steps) on 16 vCPUs (AMD EPYC), summing to 1.8 min.", "HSEsol single point, 2 runs (34 atoms, 2×2×2 k-mesh, spin-polarised): 8.0 to 8.2 min each on 32 vCPUs (AMD EPYC).", "HSEsol single point, 4 runs (17 atoms, 16 k-points, spin-polarised): 1.8 to 4.7 min each on 16 vCPUs, summing to 14 min.", "HSEsol relaxation (34 atoms, 2×2×2 k-mesh, spin-polarised, 5 steps): 22 min on 32 vCPUs (AMD EPYC).", "HSEsol relaxation (17 atoms, 16 k-points, spin-polarised, 6 steps): 16 min on 16 vCPUs (Intel Xeon).", "Together these used 31 vCPU-hours."]}}